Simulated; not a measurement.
{"formula": "MgCrTeO6", "space_group": "P-31c", "property": "magnetic moments under pressure", "method": {"name": "r²SCAN, from cells of slightly less and more volume with the shape and atoms relaxed, at 0 K", "program": "dft", "known_error": "In our tests of r²SCAN on three strongly magnetic metals, the net moment's fall with pressure was within 12% of the measured one in two of them, but three times too small in YFe₂, and in 29 crystals whose d ln m/d ln V was 1 or more, another meta-GGA found no magnetic order in half, and typically differed by a factor of two in the rest."}, "notes": ["The values leave out spin–orbit coupling.", "The remaining notes are on the crystal's structure and ground state.", "Without a U, r²SCAN can turn an insulating oxide or halide with moments into a metal.", "r²SCAN can give a metal moments that are too large, or that the real one lacks, and can choose the wrong order."], "caution": "The crystal's structure or ground state is in some doubt; see the notes after the results.", "structure": {"cell": {"a": 4.997, "c": 8.478}, "sites": [["Mg", "2c", "1/3", "2/3", 0.25], ["Cr", "2b", 0, 0, 0], ["Te", "2d", "2/3", "1/3", 0.25], ["O", "12i", 0.0172, 0.3364, 0.6255]], "relaxed_in": "r²SCAN", "starting_structure": "a calculated one from the Alexandria database"}, "values": {"log_moment_slope_with_log_volume": 1.34, "hydrostatic_bulk_modulus_GPa": 185}, "ground_state": {"method": "r²SCAN", "program": "dft", "energy_above_hull_meV_per_atom": 162, "magnetic_order": "ferromagnetic"}, "notes_on_the_results": {"notes": ["With 2% less and more volume (steps of 0.02 in ln V), and the shape and atoms relaxed, in the same magnetic order, the pressure changes by +3.88 and −3.52 GPa, which is a bulk modulus of 185 GPa. Each 1% of volume changes a by 0.31% and c by 0.39%.", "The integral of the spin density's size, which is 0.32 μB per atom, changes by −2.59% when squeezed and by +2.78% when stretched, so d ln m/d ln V is 1.34. The net moment doesn't change.", "The remaining notes are on the crystal's structure and ground state.", "The Cr ions lie on a symmetry axis and, by a rough count from the net moment, may have their d level partly filled. Uniform strains that split it led to no clearly lower state, but no run started from a Jahn–Teller distortion that alternates from ion to ion. So r²SCAN could have missed a gap that needs such a distortion, or an order of the orbitals or charges."]}, "run_times": {"this_property": ["r²SCAN relaxation in a fixed cell, 5 runs (18 atoms, 600 k-points, spin-polarised): from 21 s (1 step) to 32 s (3 steps) on 16 vCPUs (AMD EPYC), summing to 2.2 min."]}}